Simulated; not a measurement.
{"formula": "Sr2TiO(PO4)2", "space_group": "Cc", "property": "point defect", "of": {"defect": "Ti on Sr's site", "site": ["Sr", "4a", 0, 0.3758, 0.5]}, "method": {"name": "r²SCAN supercell at one k-point, searched from several starting structures in PBEsol, relaxed in VASP, given its energies by single points in our DFT code, corrected for its size, and set against HSE06's band edges", "program": "VASP 6.6.1 for the supercells' structures, with our DFT code for their energies, our DFT code for the band edges and the permittivity, and pydefect 0.10.1 for the correction", "known_error": "This sort of defect wasn't checked systematically, but donors' levels deeper than 0.1 eV were 0.4 eV from measured ones on average, and anion vacancies' 0.6 eV; formation energies were 0.5 eV off for Schottky and Frenkel pairs, nearly all in halides, and a like calculation of neutral oxygen vacancies was 0.8 eV off. All those tests but the oxygen vacancies' had VASP's energies for the supercells, and not our DFT code's. The cells weren't relaxed again in our DFT code, which would usually change the energies only slightly. A capture's relaxation and emission peak are more sensitive to that."}, "notes": ["Each charge's spin was chosen at a k-point that splits degenerate levels, and in PBEsol unless another came close there, so a higher one may be the true one. Only the nearest neighbours are listed, so longer bonds may be left out. In such a compound of Ti, HSE06's gap may be too wide as well as too narrow, and the levels' depths err with it. The edges' error also passes into the formation energies of charged states, and of those with a shallow or localised carrier.", "The remaining notes are on the crystal's structure and ground state.", "In a wide-gap oxide of Ti, V, Nb, Ta, Mo or W, the gap in r²SCAN is typically 0 to 15% below the measured edge of absorption, by our tests."], "caution": "Some of these results are doubtful; see the notes after them.", "values": {"host_band_gap_eV": 4.54, "stable_charges": [2, 1, 0], "further_charges_may_be_stable": true, "transition_levels": [{"charges": "+2/+1", "above_valence_band_eV": 2.66, "below_conduction_band_eV": 1.88}, {"charges": "+1/0", "above_valence_band_eV": 3.81, "below_conduction_band_eV": 0.73}], "formation_energy_with_fermi_level_at_valence_band_top_eV": {"+2": -4.49, "+1": -1.83, "0": 1.98}, "formation_energy_with_fermi_level_in_mid_gap_eV": 0.05, "growth_for_these_energies": {"favours_the_defect": "most", "chemical_potentials_from_elements_at_0_K_eV": {"Ti": -2.98, "Sr": -4.47}, "in_equilibrium_with": ["elemental P", "solid TiO₂ from the Materials Project", "solid SrTi(PO₄)₂ from the Materials Project"]}, "opposite_growth": {"chemical_potentials_from_elements_at_0_K_eV": {"Ti": -7.78, "Sr": -6.56}, "in_equilibrium_with": ["O₂ gas at 1000 K and 1 bar", "solid Sr₃(PO₄)₂ from the Materials Project"], "adds_to_formation_energy_eV": 2.71}, "unpaired_electrons": {"+2": 0, "+1": 1, "0": 2}, "capture_of_a_carrier": {"charge_before": 1, "captures": "hole", "zero_phonon_line_eV": 2.66, "relaxation_energy_eV": 1.13, "mean_phonon_energy_meV": 76, "huang_rhys_factor": 14.8, "classical_barrier_to_nonradiative_capture_eV": 0.51, "emission_peak_if_radiative_eV": 1.53, "emission_width_at_300_K_eV": 0.73}}, "structure": {"cell": {"a": 7.376, "b": 15.866, "c": 6.767, "beta": 120.54}, "sites": [["Sr", "4a", -0.0018, 0.0444, -0.0021], ["Sr", "4a", 0, 0.3758, 0.5], ["Ti", "4a", 0.2342, 0.2474, 0.2357], ["P", "4a", -0.0007, 0.1626, 0.5003], ["P", "4a", -0.0006, 0.4236, 0.0001], ["O", "4a", 0.0017, 0.2075, 0.0037], ["O", "4a", 0.11, 0.1068, 0.7135], ["O", "4a", 0.1219, 0.3643, 0.214], ["O", "4a", 0.1563, 0.2224, 0.4769], ["O", "4a", 0.1628, 0.4769, 0.9858], ["O", "4a", 0.3371, 0.0233, 0.5168], ["O", "4a", 0.3433, 0.2771, 0.0221], ["O", "4a", 0.3774, 0.1349, 0.2853], ["O", "4a", 0.3889, 0.3935, 0.7876]], "relaxed_in": "r²SCAN", "starting_structure": "a calculated one from the Materials Project"}, "ground_state": {"method": "r²SCAN", "program": "our DFT code", "energy_above_hull_meV_per_atom": 0, "magnetic_order": "none"}, "notes_on_the_results": {"notes": ["Charges from +2 to 0 were calculated, in a supercell of 84 atoms whose images lie 9.8 Å apart. There, at one mean-value k-point, away from Γ, VASP relaxed 14 defect structures with PBEsol, and then, with r²SCAN, the best at each charge that the defect held. A relaxation stops, often at its first step in the second functional, once it is predicted to gain under 4 meV more in the first or 8 meV in the second, and that gain is counted. One that runs out of steps may have up to 50 meV left. The size correction (after Kumagai and Oba) uses a static permittivity of 12 to 22 by axis. Of two sites it is on the one that is lowest in PBEsol at a charge of +2. Its other charges were started only there, and on another site its levels may differ.", "Aligned by the mean electrostatic potential, HSE06's valence-band top lies 0.79 eV below r²SCAN's, and its conduction-band bottom 0.48 eV above r²SCAN's, whose gap is 3.26 eV with the supercell's settings. Unless it is said below, a deep level stays put while those edges move, so its depth changes by that edge's shift.", "The formation energies and levels are from single points in our DFT code with r²SCAN, at the same k-point, on the structures that VASP relaxed: the perfect cell's and the defect's at charges of +2, +1 and 0. The elements' energies are our DFT code's too, as the chemical potentials are. The structures, the spins, the orbitals that decide which states count and the relaxation that follows a capture are VASP's. So are r²SCAN's own gap and band edges above, and the energy by which the perfect crystal traps a carrier, which therefore compares only roughly with the energies here.", "At a charge of +2, it has 6 O at 1.97 to 2.12 Å, where Sr had 8 O at 2.52 to 2.73 Å (of which 2 O are now 3.12 to 3.20 Å away), and lies 0.4 Å off the site. At a charge of +1, with one unpaired electron and 95% of the atoms' spin on one Ti, it has 6 O at 2.12 to 2.23 Å, where Sr had 8 O at 2.52 to 2.73 Å (of which 2 O are now 3.11 to 3.15 Å away), and lies 0.4 Å off the site. At a charge of 0, with two unpaired electrons and 73% of the atoms' spin on one Ti, it has 8 O at 2.22 to 2.83 Å, where Sr had 8 O at 2.52 to 2.73 Å, and lies 0.3 Å off the site.", "At a charge of +1 the defect can capture a hole from the valence-band top, which frees 2.66 eV. The atoms then move, by 2.3 amu^½ Å in mass-weighted distance, and give 1.13 eV to phonons, so the emission peaks at 1.53 eV. Of that relaxation, 0.46 eV is the correction for the cell's size, mostly for the ions' polarisation beyond it. The motion and its forces are only those within the cell. By the forces that set off that motion, the phonons' mean energy is 76 meV, and so the Huang–Rhys factor is 15. That makes the band 0.69 eV wide at half its height in the cold, and 0.73 eV at 300 K. The two states' parabolas cross 0.51 eV up, which is the classical barrier to capture without light. Any error in HSE06's gap passes into these energies. Stiff modes rule the phonons' mean energy, so the Huang–Rhys factor is a lower bound. This isn't the light of a transition within Ti's own d or f shells, which wasn't calculated. The hole is taken from its band's edge, though by this method it first traps itself in this crystal, by 0.93 eV, which would lower the zero-phonon line by as much. In our tests in GaN, this method's emission peaks were 0.15 to 0.9 eV too low.", "Where Ti has a partly filled d or f shell, its levels are less sure, since r²SCAN misplaces such a shell. No run was made at a negative charge, since the search stops where PBEsol shows no level of the defect's own for more electrons, so such a state isn't ruled out.", "O₂ is taken as no richer than at 1000 K and 1 bar, and all else is at 0 K. With the Fermi level less than 2.24 eV above the valence-band top its energy is below zero, so it would form until it had pushed the Fermi level back."]}, "run_times": {"this_property": ["Our DFT code, r²SCAN single point (28 atoms, 36 k-points): 34 s on 4 vCPUs (Intel Xeon).", "Our DFT code, r²SCAN single point (28 atoms, 120 k-points): 10 s on 16 vCPUs (AMD EPYC).", "Our DFT code, HSE06 single point with band energies (28 atoms, 20 k-points, bands at 1 k-point): 56 s on 16 vCPUs (AMD EPYC).", "Our DFT code, r²SCAN single point with band energies (28 atoms, 60 k-points, bands at 4 k-points): 17 s on 16 vCPUs (Intel Xeon).", "Our DFT code, r²SCAN DFPT Γ-point phonons, permittivity and Born charges with their ground state (28 atoms, 36 k-points, further k-points of its own for the field's response): 4.5 min on 16 vCPUs (Intel Xeon).", "pydefect, finite-size charge corrections, 11 runs: 2 to 3 s each on 4 vCPUs (AMD EPYC), summing to 29 s.", "Our DFT code, r²SCAN single point, 4 runs (84 atoms, 1 k-point): from 34 s (charged cell) to 97 s (spin-polarised) on 4 vCPUs (Intel Xeon), summing to 4.2 min.", "Its runs, timed or not, include those on the perfect crystal, and any on an element, but not those behind its hull of competing phases."]}}